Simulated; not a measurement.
{"material": "amorphous Ge₂₅Te₄₀Se₃₅", "nominal_atomic_percent": {"Ge": 25.0, "Se": 35.0, "Te": 40.0}, "how_its_cells_were_made": "A learned potential (a NEP) cooled 6 melts of about 100 atoms (starting temperature 1200 K) at 0.7 K/ps, under 0.3 GPa, and another, PET-MAD, annealed them. VASP, in r²SCAN+rVV10 without spin, then relaxed each glass's atoms and volume at 0 K. The melts were cooled under a load, which was chosen to bring six trial glasses near their measured densities. So fast a quench leaves more disorder than a real glass has, and the composition may really crystallise or unmix.", "cells": 6, "density": {"method": "The volume that VASP's r²SCAN+rVV10 gave after the learned potential's quench.", "known_error": "It was about 4% under the measured density in 32 chalcogenide glasses and films.", "g_per_cm3": 4.87}, "thermal_conductivity": {"method": "Calculated by the harmonic theory of Allen and Feldman, in r²SCAN+rVV10 without spin, by our plane-wave PAW DFT code. That relaxed each cell's atoms again at its volume, to 0.003 eV/Å, and found its force constants by perturbation theory, at 300 eV and Γ. They were interpolated to 4×4×4 wavevectors, with the long-ranged forces of the Born charges. Those forces are left out in cells 2 and 6, where the filled and empty levels at that k-point, which may be a defect's, lie within 0.5 eV, and the levels there are smeared by 0.05 eV. A mode's diffusivity sums its couplings to the others by the heat flux, and we gave that sum's delta function a Gaussian's standard deviation of 0.32 to 0.33 meV, which is four spacings of the lower half of the modes. The modes have Bose–Einstein statistics, and the structure is frozen at every temperature. Anharmonicity, the long free paths of sound waves, any electrons' heat and a film's interfaces are left out.", "known_error": "It usually reads low, and it failed its check on changes. For about 35 chalcogenide glasses and films at room temperature, it gave a median of about 0.75 of the measured value, and 0.6 to 1.15 for eight in ten. Most bulk selenides read about 0.7, as did Ge₂Sb₂Te₅, the best-measured film, while one laboratory's films and two Te-rich glasses mostly read high. It followed the changes among bulk Ge–Ga–Se glasses, but among like tellurides it did worse than assuming none. Other temperatures are unchecked, and many such glasses soften or crystallise below 600 K.", "numerical_tests": "In tests on about ten chalcogenide cells, another k-point moved the value at 300 K by up to 4%, and the recommended 500 eV by about 1% at most. Leaving out the Born charges' forces lowered it by 2 to 6%. VASP's force constants, with our own sum, gave 7% more in one cell. Twice the atoms moved GeSe₂'s by −1 ± 3%.", "cautions": ["Some of these results are doubtful; see the notes after them."], "at_300_k_w_per_m_k": 0.125, "its_standard_error_over_the_cells": 0.003, "by_cell_at_300_k_w_per_m_k": {"1": 0.119, "2": 0.123, "3": 0.141, "4": 0.125, "5": 0.122, "6": 0.123}, "thermal_diffusivity_at_300_k_mm2_per_s": 0.105, "by_temperature_w_per_m_k": {"100 K": 0.117, "150 K": 0.122, "200 K": 0.124, "250 K": 0.125, "300 K": 0.125, "400 K": 0.126, "500 K": 0.126, "600 K": 0.127}, "notes_on_the_results": {"cautions": ["In cell 4, some interpolated modes away from Γ are imaginary, and are left out."]}}, "minimum_thermal_conductivity": {"method": "Cahill and Pohl's formula, for comparison, with the speeds of sound from Voigt's averages of VASP's r²SCAN+rVV10 elastic constants. For those a learned potential proposed how the ions follow a strain.", "known_error": "It reads high. For about 35 chalcogenides, the value at 300 K was a median 1.3 times the measured one, and 1.1 to 2.1 for eight in ten. Such cells' Young's moduli average about 14% under the measured ones, so the speeds are probably a little low.", "longitudinal_and_transverse_speeds_km_per_s": [2.14, 1.18], "at_300_k_w_per_m_k": 0.24, "at_high_temperature_w_per_m_k": 0.24}, "thermodynamics": {"method": "Our harmonic sums over the same r²SCAN+rVV10 modes of our DFT code, at constant volume.", "known_error": "They weren't checked against measurements. They leave out anharmonicity, expansion, the glass transition and the configurational entropy.", "heat_capacity_j_per_g_k": {"100 K": 0.19, "150 K": 0.22, "200 K": 0.234, "250 K": 0.242, "300 K": 0.246, "400 K": 0.251, "500 K": 0.253, "600 K": 0.255}, "vibrational_entropy_at_300_k_j_per_k_and_mole_of_atoms": 44.2, "zero_point_energy_mev_per_atom": 23.9}, "vibrations": {"method": "Our sums over the same harmonic r²SCAN+rVV10 modes and Allen–Feldman diffusivities of our DFT code, with the cells pooled. A participation ratio is 1 where all atoms share a mode's energy equally.", "known_error": "They weren't checked against measurements. In four cells of various glasses, VASP's wavenumbers agreed within about 5 cm⁻¹ (root mean square). So small a cell describes the lowest band poorly, and overstates a localised mode's participation ratio.", "columns": ["per cent of the modes", "their mean diffusivity in mm²/s", "per cent of the conductivity at 300 K", "their mean participation ratio at Γ", "per cent of the infrared intensity at Γ, by the Born charges of cells 1, 3, 4 and 5"], "by_wavenumber_per_cm": {"0 to 20": [3.2, 0.44, 13.9, 0.37, 0.4], "20 to 40": [10.3, 0.251, 25.7, 0.42, 1.4], "40 to 60": [12.6, 0.181, 22.7, 0.43, 2.7], "60 to 80": [13.5, 0.134, 17.9, 0.43, 4.4], "80 to 100": [11.2, 0.093, 10.2, 0.38, 5.2], "100 to 120": [6.0, 0.051, 3.0, 0.27, 3.6], "120 to 140": [4.2, 0.026, 1.0, 0.16, 5.4], "140 to 160": [4.8, 0.018, 0.8, 0.12, 3.9], "160 to 180": [5.5, 0.014, 0.7, 0.11, 4.5], "180 to 200": [3.7, 0.01, 0.3, 0.09, 4.7], "200 to 220": [3.8, 0.01, 0.3, 0.06, 8.0], "220 to 240": [5.1, 0.012, 0.6, 0.08, 11.7], "240 to 260": [5.6, 0.026, 1.3, 0.12, 21.7], "260 to 280": [4.6, 0.024, 0.9, 0.13, 11.3], "280 to 300": [4.1, 0.011, 0.4, 0.09, 6.7], "300 to 320": [1.8, 0.005, 0.1, 0.07, 4.2]}}, "dielectric_response": {"method": "Perturbation theory in r²SCAN+rVV10 by our DFT code, on one shifted k-point, with the ions' part from the harmonic modes at Γ. One soft mode can dominate that part in a cell, so these are medians over cells 1, 3, 4 and 5.", "known_error": "These weren't checked against measurements, and defect levels in a quenched cell's gap can inflate them. In 99 chalcogenide cells the electronic constant was a median 6% above that of a method in VASP, and the static one 9%. In cells 1, 3 and 4, the program warned that the k-points may be too few for this response.", "electronic_dielectric_constant": 9.99, "static_dielectric_constant": 15.6, "mean_born_charges_e": {"Ge": 2.36, "Se": -1.44, "Te": -0.19}}, "run_times": ["r²SCAN+rVV10 relaxation, perturbation theory with a field and Allen–Feldman sums in our DFT code, 4 runs (100 atoms): 2,541 to 2,892 s each on 16 vCPUs (AMD EPYC).", "r²SCAN+rVV10 relaxation, perturbation theory and Allen–Feldman sums in our DFT code, 2 runs (100 atoms): 1,074 to 2,430 s each on 16 vCPUs (AMD EPYC)."]}